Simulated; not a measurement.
{"formula": "Cs2CuNbSe4", "space_group": "Fddd", "property": "the gap and the moments in a hybrid functional", "method": {"name": "a hybrid functional, starting from the crystal as relaxed in r²SCAN+rVV10", "program": "dft", "settings": {"hybrid": "r2SCANh"}, "run_in": "r²SCANh", "as_run": ["The DFT code calculated the crystal as relaxed in r²SCAN+rVV10, with no atom moved, in r²SCANh, which has 10% exact exchange at every range, with the rest of exchange and correlation from r²SCAN."], "in_general": "Bands and any moments are made self-consistent in the hybrid from the ground state's magnetic order, with atoms held and without spin–orbit coupling. The less a crystal screens, the more exact exchange it needs. In our tests against 125 nonmagnetic solids' measured gaps, HSE06 was mostly nearer where PBE0 gave under 5 eV, which averaged 0.5 too wide. PBE0 was nearer above. Beyond 6.5 eV both fell short. The DFT code gives the levels and the moments, and our own scripts find the band edges among them."}, "notes": ["The DFT code calculated the crystal as relaxed in r²SCAN+rVV10, with no atom moved, in r²SCANh, which has 10% exact exchange at every range, with the rest of exchange and correlation from r²SCAN."], "structure": {"origin_choice": 2, "cell": {"a": 5.773, "b": 14.454, "c": 25.259}, "sites": [["Cs", "16g", 0.125, 0.125, 0.4461], ["Cu", "8a", 0.125, 0.125, 0.125], ["Nb", "8b", 0.125, 0.125, 0.625], ["Se", "32h", 0.1219, 0.2796, 0.9295]], "relaxed_in": "r²SCAN+rVV10", "starting_structure": "a measured one from the Crystallography Open Database"}, "values": {"band_gap_by_r²SCANh_in_eV": 2.5}, "notes_on_the_results": {"notes": ["Band gap (r²SCANh): 2.50 eV, indirect, from a point near k = (0.57, 0.08, 0.08) to Γ. The least direct gap is 2.87 eV, at a point near k = (0.47, 0, 0). r²SCAN+rVV10's own gap is 1.87 eV, and its least direct gap is 2.24 eV. Here k is in the reciprocal axes of the conventional cell."]}, "run_times": {"this_calculation": ["r²SCANh single point with band energies (16 atoms, 24 k-points, bands at 2 k-points): 22 s on 32 vCPUs (AMD EPYC)."]}}